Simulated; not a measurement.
{"property": "binding energies and charge levels of a defect pair", "host": "silicon", "formula": "Si", "space_group": "Fd-3m", "defect": "Sn on a site of Si next to an interstitial F", "symbol": "Sn_Si–F_i", "method": "The defects' values and the gaps are calculated by DFT, and not measured. The main ones are the hybrid HSE06's, with r²SCAN's beside them where those were obtained. The program is the DFT code, a plane-wave PAW code, at 420 eV, with one mean-value k-point in each supercell. In every functional the cell is held at r²SCAN's lattice, and the host's sites and the distances between them are r²SCAN's. At each charge r²SCAN relaxed many starts in the small cell (sites, bonds made or broken, spins and random moves), and the best of those in the main cell. HSE06 then relaxed the best few at the charges that might be stable, with further starts where a carrier might settle on one atom. In the main cell the lowest states' energies add r²SCAN's change from that k-point to a 2×2×2 mesh. Charged cells have Kumagai and Oba's correction (Phys. Rev. B 89, 195205), by our own code, with the static permittivity. Band edges are the perfect crystal's in the same functional, a hybrid's from a coarse mesh plus r²SCAN's change to a fine one, and they aren't shifted to the measured gap. As a check of the size, r²SCAN's lowest structures were relaxed again in the large cell. There is no spin–orbit coupling, dispersion term or vibrational energy. Each run's spin is collinear and fixed. Open shells with no net spin were tried only on dangling bonds in a covalent crystal, or where some moments had turned over by themselves. Holes on separate anions were mostly tried only with parallel spins, so their net spin is undecided.", "known_error": "Against 60 measured levels of pairs, most of them in Si and none a deep one in an oxide, this method's HSE06 missed by 0.09 eV on average and by at most 0.42, so close levels or spins may be in the wrong order, and 14 of the 60 came out metastable or at or beyond a band's edge. Against 18 measured binding energies HSE06 missed by 0.21 eV on average and by at most 0.74, nearly always binding too strongly. Other functionals' values weren't checked against measurements. Levels in wide-gap oxides and nitrides are probably less sure, since they move with the share of exact exchange. The large cell moved about 95% of r²SCAN's levels and bindings by 0.09 eV or less, though it tends to move a layered host's further. Searching 61 defects again, with three times the random moves, found a lower state in HSE06 for 5 of them, by 0.2 to 0.5 eV, and at 7 of 183 stable charges.", "definitions": "The two parts are nearest neighbours of their kinds of site, and an interstitial lies beside its partner or on an atom beside it. A binding energy is the separate parts' energy less the pair's, so it's positive where they attract. At a fixed charge the parts share it in the cheapest way that their counted states allow, which may leave a hole (h⁺) or an electron (e⁻) to the crystal. At a given Fermi level each has its own stable charge, and electrons come and go at that level. A neutral defect is the lowest of its neutral state and its charged ones with their carriers given to the crystal, at the band's edge or self-trapped. Each charge has the lowest sites, shape and spin that were found for it, so a level may join states on unlike sites. Levels are thermodynamic. Stable charges, structures and unlabelled values are HSE06's. A level at or just beyond an edge is of a localised state, and may lie inside the real gap, above all where HSE06's is too narrow. Another functional's values are for the same charges, from its own valence band, and may lie outside its own gap. They're left out where no such state was obtained in it, or its lowest isn't counted. A state isn't counted if a carrier has over 30% of its weight spread on the far half of the atoms, so shallow, hydrogen-like levels are missing, and such a donor or acceptor shows as charged across the gap. Nor is one in which the host breaks down at an extreme charge, by joining its anions with more holes than the parts bring or by further atoms leaving their sites, though most that have a milder charge's shape do count, as do most pairs with v_O at +2. Such states weren't searched in full. A state's energy is its cell's less the perfect cell's, with its electrons exchanged at the valence band's top and no reservoir for its atoms. Its nearest atoms are in Å from its middle. An atom's moment is the spin in its share of the cell, which can be a neighbour's dangling bond's. A small v is a vacancy.", "notes_with_values_in_HSE06_unless_they_name_another_method": [], "band_gap_eV": {"HSE06": 1.14, "r2SCAN": 0.77}, "binding_energies": {"at_fixed_charge": [{"reaction": "Sn_Si(0) + F_i(+1) → Sn_Si–F_i(+1)", "binding_eV": {"HSE06": -0.12, "r2SCAN": -0.11, "r2SCAN_in_the_large_cell": -0.11}}, {"reaction": "Sn_Si(0) + F_i(-1) → Sn_Si–F_i(-1)", "binding_eV": {"HSE06": 0.08, "r2SCAN": 0.09, "r2SCAN_in_the_large_cell": 0.1}}], "by_fermi_level_in_HSE06": [{"fermi_level": "the valence band's top", "reaction": "Sn_Si(0) + F_i(+1) → Sn_Si–F_i(+1)", "binding_eV": {"HSE06": -0.12}}, {"fermi_level": "mid-gap", "reaction": "Sn_Si(0) + F_i(+1) → Sn_Si–F_i(+1)", "binding_eV": {"HSE06": -0.12}}, {"fermi_level": "the conduction band's bottom", "reaction": "Sn_Si(0) + F_i(-1) → Sn_Si–F_i(-1)", "binding_eV": {"HSE06": 0.08}}], "between_neutral_defects_in_HSE06": {"binding_eV": {"HSE06": -0.01}, "with_their_carriers_in_the_crystal": ["F_i(+1)"]}}, "stable_charges_in_HSE06": [1, -1], "charge_transition_levels": [{"transition": "(+1/-1)", "above_valence_band_eV": {"HSE06": 0.71, "r2SCAN": 0.45, "r2SCAN_in_the_large_cell": 0.46}, "below_conduction_band_in_HSE06_eV": 0.44}], "levels_of_metastable_charges_between": [{"transition": "(+1/0)", "above_valence_band_eV": {"HSE06": 1.03, "r2SCAN": 0.71}, "below_conduction_band_in_HSE06_eV": 0.11}, {"transition": "(0/-1)", "above_valence_band_eV": {"HSE06": 0.38, "r2SCAN": 0.19}, "below_conduction_band_in_HSE06_eV": 0.76}], "parts_alone": {"Sn_Si": {"stable_charges_in_HSE06": [0], "charge_transition_levels": []}, "F_i": {"stable_charges_in_HSE06": [1, -1], "charge_transition_levels": [{"transition": "(+1/-1)", "above_valence_band_eV": {"HSE06": 0.8, "r2SCAN": 0.55, "r2SCAN_in_the_large_cell": 0.56}, "below_conduction_band_in_HSE06_eV": 0.34}]}}, "states": [{"method": "HSE06, with r²SCAN's change to the finer mesh in its energy", "charge": 1, "stable_for_fermi_levels_eV": [0.0, 0.71], "net_spin_μB": 0, "structure": "One F lies between the sites, with 2 Si at 1.75 Å. One Sn lies on a 4-fold site of Si, with 4 Si at 2.51 to 2.53 Å. Those two atoms are 3.36 Å apart. Of the host's other atoms, these have drawn apart: Si–Si from 2.36 to 3.47 Å.", "energy_eV": {"HSE06": -6198.913}, "of_which_Kumagai_Oba_correction_eV": 0.171, "nearest_atoms": ["F 1.15 -1.13 0.50", "Sn -1.15 1.13 -0.50", "Si 0.05 -0.07 1.36", "Si 1.99 -2.01 -0.76", "Si -2.54 -0.43 -1.92", "Si 0.41 2.51 -1.92", "Si -2.57 2.55 1.03", "Si 3.16 -3.18 0.88", "Si 1.68 1.17 2.43", "Si -1.19 -1.71 2.42", "Si 3.10 -0.31 -1.91", "Si 0.28 -3.11 -1.90"], "next_state_found": {"method": "HSE06, with r²SCAN's change to the finer mesh in its energy", "higher_by_eV": {"HSE06": 0.05}, "net_spin_μB": 0, "structure": "One Sn lies 0.81 Å from a 4-fold site of Si, with 1 F at 2.11 Å and 3 Si at 2.49 to 2.51 Å. One F lies between the sites, with 1 Si at 1.67 Å and 1 Sn at 2.11 Å. Those two atoms are 2.11 Å apart."}}, {"method": "HSE06, with r²SCAN's change to the finer mesh in its energy", "charge": 0, "stable_for_fermi_levels_eV": null, "net_spin_μB": 1, "structure": "One Sn lies between the sites, with 1 F at 2.22 Å and 6 Si at 2.50 to 3.23 Å. One F lies between the sites, with 1 Si at 1.64 Å and 1 Sn at 2.22 Å. A 4-fold site of Si is empty, 1.01 Å from the Sn and 1.21 Å from the F. Those two atoms are 2.22 Å apart. Its largest moments, in μB, are 0.21 on Sn.", "energy_eV": {"HSE06": -6197.883}, "of_which_Kumagai_Oba_correction_eV": 0}, {"method": "HSE06, with r²SCAN's change to the finer mesh in its energy", "charge": -1, "stable_for_fermi_levels_eV": [0.71, 1.14], "net_spin_μB": 0, "structure": "One F lies between the sites, with 1 Si at 1.81 Å. One Sn lies on a 4-fold site of Si, with 4 Si at 2.54 to 2.61 Å. Those two atoms are 4.43 Å apart.", "energy_eV": {"HSE06": -6197.501}, "of_which_Kumagai_Oba_correction_eV": 0.039, "nearest_atoms": ["F -1.28 -1.28 1.28", "Sn 1.28 1.28 -1.28", "Si -0.23 -0.23 0.23", "Si 0.04 -2.75 2.75", "Si -2.75 0.04 2.75", "Si -2.75 -2.75 -0.04", "Si -0.07 2.80 -2.81", "Si 2.80 2.80 0.07", "Si 2.80 -0.07 -2.81", "Si 1.45 -1.40 1.40", "Si -1.40 1.45 1.40", "Si -1.40 -1.40 -1.45", "Si -1.35 -1.35 4.09", "Si -1.35 -4.09 1.35", "Si -4.09 -1.35 1.35"], "next_state_found": {"method": "HSE06, with r²SCAN's change to the finer mesh in its energy", "higher_by_eV": {"HSE06": 0.05}, "net_spin_μB": 0, "structure": "One F lies between the sites, with 1 Si at 1.88 Å. One Sn lies on a 4-fold site of Si, with 4 Si at 2.53 to 2.55 Å and 1 F at 2.90 Å. Those two atoms are 2.90 Å apart."}}], "search": {"charges_tried": [-3, -2, -1, 0, 1, 2, 3], "r2SCAN_relaxations_in_the_small_cell": 355, "r2SCAN_relaxations_in_the_main_cell": 22, "HSE06_relaxations": 11}, "host_crystal": {"lattice": "relaxed in r²SCAN", "primitive_cell_Å": ["0.0000 2.7221 -2.7221", "-2.7221 -2.7221 0.0000", "0.0000 2.7221 2.7221"], "atoms_Å": ["Si -2.0415 0.6805 -2.0416", "Si -0.6805 2.0416 2.0416"], "static_permittivity_in_r2SCAN_xx_yy_zz": [11.7, 11.7, 11.7], "supercells": {"small": {"atoms": 64, "nearest_image_Å": 10.9}, "main": {"atoms": 216, "nearest_image_Å": 16.3, "matrix": [[-3, -6, -3], [-3, 0, 3], [-3, 0, -3]], "k_point": [0.23, -0.23, -0.25]}, "large": {"atoms": 512, "nearest_image_Å": 21.8}}}, "run_times": ["search of many r²SCAN relaxations, four at a time, in the small cell, 10 runs (64 to 65 atoms): 482 to 3,114 s each on 16 vCPUs (AMD EPYC).", "r²SCAN relaxation, in the main cell, 23 runs: 70 to 359 s each on 8 vCPUs (AMD EPYC).", "HSE06 band edges, in the primitive cell (2 atoms): 7 s on 32 vCPUs (AMD EPYC).", "r²SCAN band edges, in the primitive cell, 2 runs (2 atoms): 6 to 14 s each on 32 vCPUs (AMD EPYC).", "HSE06 relaxation, in the main cell, 12 runs: 7 to 22 s each on one H100.", "r²SCAN single point, in the main cell on 2×2×2 k-points, 18 runs: 87 to 318 s each on 16 vCPUs (AMD EPYC, Intel Xeon).", "r²SCAN single point, in the main cell, 8 runs: 61 to 150 s each on 8 vCPUs (AMD EPYC, Intel Xeon).", "r²SCAN relaxation, in the large cell: 113 s on 32 vCPUs (AMD EPYC).", "r²SCAN relaxation, in the large cell, 2 runs: 8 to 9 s each on one H100."]}